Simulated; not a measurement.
{"formula": "ScIrAu2", "space_group": "P4/mmm", "property": "Mössbauer parameters", "of": {"nucleus": "193Ir"}, "method": {"name": "r²SCAN", "program": "dft", "known_error": "These runs use's own PAW data, which differ from the ground state's."}, "notes": ["Spin–orbit coupling is left out, which can move the gradients at and beside Ir and Au. In our tests it moved some heavy elements' by next to nothing, and Bi's in Bi₂Se₃ by over half."], "values": {"sites": {"Ir": {"isomer_shift_mm_per_s": -0.67, "quadrupole_splitting_mm_per_s": -1.84, "Vzz_1e21_V_per_m2": -11.9, "asymmetry": 0, "Vzz_axis": "along c"}}}, "structure": {"cell": {"a": 3.974, "c": 4.205}, "sites": [["Sc", "1a", 0, 0, 0], ["Ir", "1c", 0.5, 0.5, 0], ["Au", "2e", 0, 0.5, 0.5]], "relaxed_in": "r²SCAN", "starting_structure": "a calculated one from the Alexandria database"}, "ground_state": {"method": "r²SCAN", "program": "dft", "energy_above_hull_meV_per_atom": 77, "magnetic_order": "none"}, "notes_on_the_results": {"notes": ["The parameters are for atoms at rest. Velocities are for the γ ray of 73 keV. The splitting has the sign of eQVzz, for the ground level's tabulated quadrupole moment Q of +751 mb (Stone, IAEA, INDC(NDS)-0833, 2021).", "By Löwdin's projections in the DFT code, Ir's d orbitals hold 8.29 electrons, and dxy + dx²−y² − (dxz + dyz)/2 − dz² is +0.03, with z along the axis of Vzz. These counts move charge from anions to cations, so they compare only between sites with like neighbours, and to about 0.03 electron. A positive imbalance makes Vzz more positive, but uneven p orbitals, which aren't counted, often outweigh it.", "The isomer shift is against Ir metal, from the density at the nucleus by a straight line that is fitted to the measured shifts of 7 sites. So few sites make the known error itself unsure, and five of them are complex ions, which we calculated in salts of our own choice."]}, "run_times": {"this_property": ["r²SCAN single point with electric field gradients (4 atoms, 14,896 k-points): 2.1 min on 4 vCPUs (Intel Xeon).", "r²SCAN single point with electric field gradients on a coarser k-mesh as a check (4 atoms, 5,850 k-points): 21 s on 4 vCPUs (Intel Xeon).", "r²SCAN single point (4 atoms, 3,136 k-points): 20 s on 4 vCPUs (AMD EPYC).", "Together these used 11 vCPU-minutes."]}}